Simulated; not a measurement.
{"formula": "MgSn2O3", "space_group": "Pnma", "property": "infrared spectrum", "method": {"name": "r²SCAN, from the harmonic vibrations at Γ and the Born charges", "program": "dft", "known_error": "In our tests of r²SCAN on 200 measured infrared and Raman lines of 41 crystals, half of the frequencies were within 1.6% and nine in ten within 7%, soft ones worst, but no intensity was compared with a measurement."}, "notes": ["By symmetry, the optical modes are 12Ag + 6B1g + 12B2g + 6B3g, seen in Raman spectra alone; 11B1u + 5B2u + 11B3u, seen in infrared spectra alone; and 6Au, seen in neither.", "Only a few kinds of bond are examined in naming a mode's motion, so it may also stretch others.", "The lines are at their harmonic, transverse frequencies. Stability away from Γ wasn't calculated. Intensities are areas, averaged over directions and for a mole of the formula as it's written. A relative one has the largest as 100, and is null where symmetry forbids the line. Brackets give the direction of the field that is absorbed. Only the main shares of the kinetic energy are given.", "The values leave out spin–orbit coupling.", "The remaining notes are on the crystal's structure and ground state.", "The gap in r²SCAN is typically 20 to 30% too narrow, by our tests."], "caution": "Some of these results are doubtful; see the notes after them.", "structure": {"cell": {"a": 6.298, "b": 3.62, "c": 16.485}, "sites": [["Mg", "4c", 0.2205, 0.25, 0.1681], ["Sn", "4c", 0.2677, 0.25, 0.5037], ["Sn", "4c", 0.3571, 0.25, 0.8326], ["O", "4c", 0.0409, 0.25, 0.2675], ["O", "4c", 0.088, 0.25, 0.0513], ["O", "4c", 0.1771, 0.25, 0.6346]], "relaxed_in": "r²SCAN", "starting_structure": "a calculated one from the Open Quantum Materials Database"}, "values": {"infrared_active_lines": 27, "strongest_line_cm-1": 395, "its_intensity_km_per_mol": 987, "total_intensity_km_per_mol": 5139, "highest_polar_longitudinal_frequency_cm-1": 585, "lines": [{"frequency_cm-1": 41, "symmetry": "B1u (∥ c)", "relative_intensity": 0, "raman_active": false, "kinetic_energy": "Sn 85%"}, {"frequency_cm-1": 56, "symmetry": "Ag", "relative_intensity": null, "raman_active": true, "kinetic_energy": "Sn 71%, O 17%"}, {"frequency_cm-1": 60, "symmetry": "Au", "relative_intensity": null, "raman_active": false, "kinetic_energy": "Sn 87%"}, {"frequency_cm-1": 63, "symmetry": "B1g", "relative_intensity": null, "raman_active": true, "kinetic_energy": "Sn 86%"}, {"frequency_cm-1": 67, "symmetry": "B2g", "relative_intensity": null, "raman_active": true, "kinetic_energy": "Sn 76%"}, {"frequency_cm-1": 78, "symmetry": "B3u (∥ a)", "relative_intensity": 0, "raman_active": false, "kinetic_energy": "Sn 81%"}, {"frequency_cm-1": 81, "symmetry": "Ag", "relative_intensity": null, "raman_active": true, "kinetic_energy": "Sn 88%"}, {"frequency_cm-1": 84, "symmetry": "B3g", "relative_intensity": null, "raman_active": true, "kinetic_energy": "Sn 96%"}, {"frequency_cm-1": 85, "symmetry": "B3u (∥ a)", "relative_intensity": 0, "raman_active": false, "kinetic_energy": "Sn 89%"}, {"frequency_cm-1": 90, "symmetry": "Au", "relative_intensity": null, "raman_active": false, "kinetic_energy": "Sn 98%"}, {"frequency_cm-1": 91, "symmetry": "B2u (∥ b)", "relative_intensity": 2, "raman_active": false, "kinetic_energy": "Sn 97%"}, {"frequency_cm-1": 93, "symmetry": "B2g", "relative_intensity": null, "raman_active": true, "kinetic_energy": "Sn 82%"}, {"frequency_cm-1": 96, "symmetry": "B1u (∥ c)", "relative_intensity": 0, "raman_active": false, "kinetic_energy": "Sn 82%"}, {"frequency_cm-1": 101, "symmetry": "B3u (∥ a)", "relative_intensity": 1, "raman_active": false, "kinetic_energy": "Sn 84%"}, {"frequency_cm-1": 115, "symmetry": "B2g", "relative_intensity": null, "raman_active": true, "kinetic_energy": "Sn 84%"}, {"frequency_cm-1": 116, "symmetry": "Ag", "relative_intensity": null, "raman_active": true, "kinetic_energy": "Sn 93%"}, {"frequency_cm-1": 117, "symmetry": "B3g", "relative_intensity": null, "raman_active": true, "kinetic_energy": "Sn 97%"}, {"frequency_cm-1": 117, "symmetry": "B1g", "relative_intensity": null, "raman_active": true, "kinetic_energy": "Sn 97%"}, {"frequency_cm-1": 130, "symmetry": "B1u (∥ c)", "relative_intensity": 0, "raman_active": false, "kinetic_energy": "Sn 87%"}, {"frequency_cm-1": 176, "symmetry": "B2g", "relative_intensity": null, "raman_active": true, "kinetic_energy": "Sn 79%, Mg 16%"}, {"frequency_cm-1": 178, "symmetry": "Ag", "relative_intensity": null, "raman_active": true, "kinetic_energy": "Sn 76%, Mg 18%"}, {"frequency_cm-1": 206, "symmetry": "B2u (∥ b)", "relative_intensity": 45, "raman_active": false, "kinetic_energy": "Mg 40%, O 39%, Sn 22%"}, {"frequency_cm-1": 211, "symmetry": "B1g", "relative_intensity": null, "raman_active": true, "kinetic_energy": "Mg 44%, O 41%"}, {"frequency_cm-1": 219, "symmetry": "B2g", "relative_intensity": null, "raman_active": true, "kinetic_energy": "O 37%, Mg 37%, Sn 26%", "motion": "stretches Mg–O"}, {"frequency_cm-1": 223, "symmetry": "B1u (∥ c)", "relative_intensity": 2, "raman_active": false, "kinetic_energy": "Mg 57%, O 27%, Sn 16%", "motion": "stretches Mg–O"}, {"frequency_cm-1": 228, "symmetry": "B3u (∥ a)", "relative_intensity": 3, "raman_active": false, "kinetic_energy": "Mg 80%", "motion": "stretches Mg–O"}, {"frequency_cm-1": 230, "symmetry": "Ag", "relative_intensity": null, "raman_active": true, "kinetic_energy": "Mg 61%, Sn 21%, O 18%", "motion": "stretches Mg–O"}, {"frequency_cm-1": 231, "symmetry": "Au", "relative_intensity": null, "raman_active": false, "kinetic_energy": "Mg 54%, O 37%"}, {"frequency_cm-1": 238, "symmetry": "B3g", "relative_intensity": null, "raman_active": true, "kinetic_energy": "Mg 61%, O 35%"}, {"frequency_cm-1": 248, "symmetry": "B1u (∥ c)", "relative_intensity": 8, "raman_active": false, "kinetic_energy": "O 45%, Mg 37%, Sn 18%"}, {"frequency_cm-1": 252, "symmetry": "B2g", "relative_intensity": null, "raman_active": true, "kinetic_energy": "Mg 47%, O 28%, Sn 25%"}, {"frequency_cm-1": 271, "symmetry": "Ag", "relative_intensity": null, "raman_active": true, "kinetic_energy": "O 76%"}, {"frequency_cm-1": 278, "symmetry": "B3u (∥ a)", "relative_intensity": 31, "raman_active": false, "kinetic_energy": "O 81%"}, {"frequency_cm-1": 315, "symmetry": "B3u (∥ a)", "relative_intensity": 0, "raman_active": false, "kinetic_energy": "O 54%, Mg 33%"}, {"frequency_cm-1": 317, "symmetry": "Ag", "relative_intensity": null, "raman_active": true, "kinetic_energy": "O 41%, Mg 41%, Sn 17%"}, {"frequency_cm-1": 319, "symmetry": "Au", "relative_intensity": null, "raman_active": false, "kinetic_energy": "O 90%", "motion": "stretches Sn–O"}, {"frequency_cm-1": 319, "symmetry": "B3g", "relative_intensity": null, "raman_active": true, "kinetic_energy": "O 92%", "motion": "stretches Sn–O"}, {"frequency_cm-1": 332, "symmetry": "B2u (∥ b)", "relative_intensity": 64, "raman_active": false, "kinetic_energy": "O 84%, Mg 16%", "motion": "stretches Sn–O"}, {"frequency_cm-1": 333, "symmetry": "B1g", "relative_intensity": null, "raman_active": true, "kinetic_energy": "O 81%, Mg 18%", "motion": "stretches Sn–O"}, {"frequency_cm-1": 353, "symmetry": "B1u (∥ c)", "relative_intensity": 0, "raman_active": false, "kinetic_energy": "O 69%, Mg 21%", "motion": "stretches Sn–O"}, {"frequency_cm-1": 357, "symmetry": "B2g", "relative_intensity": null, "raman_active": true, "kinetic_energy": "O 90%", "motion": "stretches Sn–O"}, {"frequency_cm-1": 357, "symmetry": "Ag", "relative_intensity": null, "raman_active": true, "kinetic_energy": "O 93%", "motion": "stretches Sn–O"}, {"frequency_cm-1": 372, "symmetry": "B2u (∥ b)", "relative_intensity": 85, "raman_active": false, "kinetic_energy": "O 86%", "motion": "stretches Sn–O"}, {"frequency_cm-1": 373, "symmetry": "Au", "relative_intensity": null, "raman_active": false, "kinetic_energy": "O 88%", "motion": "stretches Sn–O"}, {"frequency_cm-1": 374, "symmetry": "B1u (∥ c)", "relative_intensity": 69, "raman_active": false, "kinetic_energy": "O 82%", "motion": "stretches Mg–O and Sn–O"}, {"frequency_cm-1": 382, "symmetry": "B3u (∥ a)", "relative_intensity": 0, "raman_active": false, "kinetic_energy": "O 77%", "motion": "stretches Sn–O"}, {"frequency_cm-1": 383, "symmetry": "B2g", "relative_intensity": null, "raman_active": true, "kinetic_energy": "O 63%, Mg 29%", "motion": "stretches Sn–O"}, {"frequency_cm-1": 395, "symmetry": "B3u (∥ a)", "relative_intensity": 100, "raman_active": false, "kinetic_energy": "O 86%", "motion": "stretches Sn–O"}, {"frequency_cm-1": 399, "symmetry": "B1u (∥ c)", "relative_intensity": 55, "raman_active": false, "kinetic_energy": "O 83%"}, {"frequency_cm-1": 412, "symmetry": "Ag", "relative_intensity": null, "raman_active": true, "kinetic_energy": "O 85%", "motion": "stretches Sn–O"}, {"frequency_cm-1": 430, "symmetry": "B1u (∥ c)", "relative_intensity": 3, "raman_active": false, "kinetic_energy": "O 80%", "motion": "stretches Sn–O"}, {"frequency_cm-1": 440, "symmetry": "B2g", "relative_intensity": null, "raman_active": true, "kinetic_energy": "O 92%", "motion": "stretches Sn–O"}, {"frequency_cm-1": 447, "symmetry": "B3u (∥ a)", "relative_intensity": 1, "raman_active": false, "kinetic_energy": "O 89%", "motion": "stretches Sn–O and Mg–O"}, {"frequency_cm-1": 448, "symmetry": "Ag", "relative_intensity": null, "raman_active": true, "kinetic_energy": "O 81%, Mg 17%", "motion": "stretches Sn–O and Mg–O"}, {"frequency_cm-1": 453, "symmetry": "B3g", "relative_intensity": null, "raman_active": true, "kinetic_energy": "O 94%", "motion": "stretches Sn–O"}, {"frequency_cm-1": 453, "symmetry": "B1g", "relative_intensity": null, "raman_active": true, "kinetic_energy": "O 94%", "motion": "stretches Sn–O"}, {"frequency_cm-1": 487, "symmetry": "B2g", "relative_intensity": null, "raman_active": true, "kinetic_energy": "O 91%", "motion": "stretches Sn–O"}, {"frequency_cm-1": 487, "symmetry": "B3u (∥ a)", "relative_intensity": 17, "raman_active": false, "kinetic_energy": "O 66%, Mg 31%", "motion": "stretches Mg–O"}, {"frequency_cm-1": 500, "symmetry": "Ag", "relative_intensity": null, "raman_active": true, "kinetic_energy": "O 72%, Mg 28%", "motion": "stretches Mg–O"}, {"frequency_cm-1": 535, "symmetry": "B1u (∥ c)", "relative_intensity": 17, "raman_active": false, "kinetic_energy": "O 82%", "motion": "stretches Mg–O"}, {"frequency_cm-1": 542, "symmetry": "B2g", "relative_intensity": null, "raman_active": true, "kinetic_energy": "O 95%", "motion": "stretches Sn–O"}, {"frequency_cm-1": 547, "symmetry": "Ag", "relative_intensity": null, "raman_active": true, "kinetic_energy": "O 96%", "motion": "stretches Sn–O"}, {"frequency_cm-1": 557, "symmetry": "B1u (∥ c)", "relative_intensity": 0, "raman_active": false, "kinetic_energy": "O 87%", "motion": "stretches Sn–O and Mg–O"}, {"frequency_cm-1": 564, "symmetry": "Au", "relative_intensity": null, "raman_active": false, "kinetic_energy": "O 73%, Mg 27%", "motion": "stretches Mg–O"}, {"frequency_cm-1": 564, "symmetry": "B2u (∥ b)", "relative_intensity": 13, "raman_active": false, "kinetic_energy": "O 73%, Mg 27%", "motion": "stretches Mg–O"}, {"frequency_cm-1": 565, "symmetry": "B3u (∥ a)", "relative_intensity": 3, "raman_active": false, "kinetic_energy": "O 92%", "motion": "stretches Sn–O"}, {"frequency_cm-1": 566, "symmetry": "B3g", "relative_intensity": null, "raman_active": true, "kinetic_energy": "O 74%, Mg 26%", "motion": "stretches Mg–O"}, {"frequency_cm-1": 566, "symmetry": "B1g", "relative_intensity": null, "raman_active": true, "kinetic_energy": "O 74%, Mg 26%", "motion": "stretches Mg–O"}, {"frequency_cm-1": 569, "symmetry": "B2g", "relative_intensity": null, "raman_active": true, "kinetic_energy": "O 66%, Mg 34%", "motion": "stretches Mg–O"}]}, "ground_state": {"method": "r²SCAN", "program": "dft", "energy_above_hull_meV_per_atom": 101, "magnetic_order": "none"}, "notes_on_the_results": {"notes": ["The second strongest line, at 372 cm⁻¹, is 85% as strong as the strongest, so a small error could make them change places.", "The Born charges, as means over directions and each element's atoms, are 2.20 for Mg, 2.80 for Sn and −2.60 for O. A line's dipole needn't follow from the mean Born charges, since their principal values run from 1.84 to 2.78 for Mg, from 2.10 to 3.95 for Sn and from −3.82 to −1.44 for O."]}, "run_times": {"this_property": ["r²SCAN DFPT Γ-point phonons, permittivity and Born charges with their ground state (24 atoms, 48 k-points, 231-point k-mesh for the density and further k-points of its own for the field's response): 4.8 min on 16 vCPUs (AMD EPYC)."]}}